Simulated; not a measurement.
{"formula": "KAs4O6Br", "space_group": "P6/mmm", "property": "core-level shift in X-ray photoemission", "of": {"line": "Br 3d", "reference": "BiOBr, in space group 129"}, "method": {"name": "r²SCAN without spin–orbit coupling, with a core electron taken out of one atom in a supercell of 36 atoms, and the valence electrons relaxed (ΔSCF). Our own script subtracts the reference crystal's result", "program": "VASP 6.6.1, with our DFT code and pydefect 0.10.1 for a charged supercell's images", "known_error": "Our only tests on halogens were five lines of Cl, Br and I in semiconductors without moments, whose shifts lay from 0.3 eV below rough measured ones to 1.7 above them."}, "notes": ["The hole leaves the supercell charged. The screening part includes a correction of +0.64 eV for its periodic images, with the electrons' permittivity of 2.9 to 4.2 that our DFT code gives in r²SCAN.", "Counted from the valence band's top, as the known error's measurements of such crystals are too, a shift tells as much of that top as of the atom's charge. Counted from the Fermi level, as most spectra are, the line would lie higher by up to that top's real distance from the conduction band. The top is r²SCAN's, whose error differs between kinds of state, so a small shift between two crystals with unlike tops may be the functional's.", "The reference is counted from its valence band's top, so the shift is higher than it would be from its Fermi level, by up to its gap. The reference's hole is corrected for its periodic images, and that is subtracted with it.", "A positive shift is a higher binding energy than the reference's. The initial-state part is from the level's depth in the ground state, and the screening part is positive where the hole is screened less well than in the reference. Satellites, vibrations and surfaces are left out.", "The level's depth is from the crystal's own cell, and the screening part from two runs of the supercell with the same settings, with the hole and without. There the hole's atom is a species of its own, and the others may have softer PAW files.", "The reference was calculated at its measured structure.", "The remaining notes are on the crystal's structure and ground state.", "The gap in r²SCAN+rVV10 is typically 20 to 30% too narrow, by our tests."], "values": {"binding_energy_from_the_valence_band_top_eV": 66.57, "binding_energy_shift_eV": 0.27, "initial_state_part_eV": 0.01, "screening_part_eV": 0.26, "counted_from": "the valence band's top", "reference_counted_from": "the valence band's top"}, "structure": {"cell": {"a": 5.252, "c": 8.805}, "sites": [["K", "1a", 0, 0, 0], ["As", "4h", "1/3", "2/3", 0.2908], ["O", "6i", 0.5, 0, 0.1799], ["Br", "1b", 0, 0, 0.5]], "relaxed_in": "r²SCAN+rVV10", "starting_structure": "a measured one from the Crystallography Open Database"}, "ground_state": {"method": "r²SCAN+rVV10", "program": "our DFT code", "energy_above_hull_meV_per_atom": 0, "magnetic_order": "none"}, "notes_on_the_results": {"notes": ["The binding energy is that of Br 3d5/2, on a scale that puts BiOBr at 66.3 eV, which we worked out from the spectra of Bhachu et al., 2016. That value is good only to about half an eV."]}, "run_times": {"this_property": ["Our DFT code, r²SCAN DFPT permittivity and Born charges with their ground state (12 atoms, 75 k-points, further k-points of its own for the field's response): 12 s on 16 vCPUs (AMD EPYC).", "Our DFT code, r²SCAN DFPT permittivity and Born charges with their ground state (6 atoms, 144 k-points, further k-points of its own for the field's response): 27 s on 4 vCPUs (Intel Xeon Platinum 8259CL).", "pydefect, image-charge correction, 2 runs: 1 to 3 s each on 4 vCPUs (AMD EPYC).", "Its runs, timed or not, include those on its reference."]}}